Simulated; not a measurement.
{"formula": "Rb2HgNp3O12", "space_group": "C2/m", "property": "relaxed structure and formation energy", "method": {"name": "r²SCAN", "program": "dft", "known_error": "On compounds of Pa to Cm in our tests, with or without rVV10, it missed over 50 measured formation enthalpies by 0.07 to 0.08 eV per atom and 147 volumes by 2.2% on average."}, "notes": ["A learned potential took the relaxation's first steps, and DFT finished it. No distortion of lower symmetry was looked for, except any that an order of spins or orbitals brings, so the crystal may be unstable against one.", "The values with spin–orbit coupling rest on a further run, with no atom moved and the spins started along c. All the others leave it out. With Pa to Cm we haven't tested the coupling's effect on the formation energy against measurement, and it can differ much between functionals and between programs.", "The hull is built from a list of measured and predicted phases of these elements, in the same method. Most of those were relaxed by a learned potential and then loosely by DFT, which in a few left the potential's cell as it was.", "In our tests the cohesive energies of Th to Cm missed by up to 1 eV per atom.", "A label such as Np1 counts that element's sites, in the structure's order.", "The formation energy is relative to bcc Rb, solid Hg, α-Np and O₂ molecules.", "Our list of phases has no other structure of this formula, so none was compared.", "A partly filled 5f shell has several states in r²SCAN, and a calculation can end in one that is up to 0.1 eV per atom above the lowest, with another gap and another ranking of the magnetic orders. An order of the 5f electrons can distort a crystal far more here than it really does: in our tests it strained a cubic one by 3.5%.", "The moments on neptunium are the spins alone, without the orbital moment, which opposes the spin and is usually as large or larger. The real moments on neptunium, and their order, may be quite different, or they may vanish.", "Neptunium has no stable isotope, so this crystal is radioactive.", "With spin–orbit coupling a gap in r²SCAN is usually too narrow, so it needn't be nearer the real one than the gap without.", "r²SCAN can choose the wrong magnetic order, or give one to a crystal that really has none."], "caution": "Some of these results are doubtful; see the notes after them.", "structure": {"cell": {"a": 12.923, "b": 7.907, "c": 7.336, "beta": 120.52}, "sites": [["Rb", "4i", 0.358, 0, 0.5905], ["Hg", "2a", 0, 0, 0], ["Np", "2c", 0, 0, 0.5], ["Np", "4e", 0.25, 0.25, 0], ["O", "4i", 0.0755, 0, 0.3162], ["O", "4i", 0.2485, 0, 0.1035], ["O", "8j", 0.121, 0.188, 0.6802], ["O", "8j", 0.1315, 0.3063, 0.0502]], "relaxed_in": "r²SCAN", "before_relaxation": {"source": "a calculated one from the Alexandria database", "space_group": "R-3m", "cell": {"a": 8.026, "c": 18.389}, "sites": [["Rb", "6c", 0, 0, 0.3765], ["Hg", "3a", 0, 0, 0], ["Np", "9d", 0.5, 0, 0.5], ["O", "18h", 0.1273, 0.8727, 0.1775], ["O", "18h", 0.1489, 0.8511, 0.936]]}}, "values": {"formation_energy_eV_per_atom": -2.437, "energy_above_hull_meV_per_atom": 32, "cohesive_energy_eV_per_atom": 5.17, "band_gap_eV": 0.81, "gap_is_direct": false, "least_direct_gap_eV": 0.82, "density_g_per_cm3": 6.56, "volume_Å3_per_atom": 17.94, "magnetic_order": "ferromagnetic", "kind_of_order_is_decided_in_this_method": false, "net_moment_μB_per_formula_unit": 1.0, "formation_energy_with_spin_orbit_eV_per_atom": -2.486, "band_gap_with_spin_orbit_eV": 0.57, "dimensions_of_bonding": 3, "is_polar": false, "nearest_neighbours_Å": {"Np–O": 1.8, "Hg–O": 2.01, "Rb–O": 2.99}, "neighbours": {"Rb": "10 O (6 at 2.99 to 3.26 and 4 at 3.75 to 3.76 Å) [4 more O at 3.98 to 4.03 Å]", "Hg": "8 O (2 at 2.01, 4 at 2.87 and 2 at 2.90 Å, the nearest two 180° apart)", "Np1": "6 O (2 at 2.03 and 4 at 2.07 Å) [NpO₆ octahedron]", "Np2": "6 O (2 at 1.80, 2 at 2.12 and 2 at 2.13 Å, the nearest two 180° apart) [NpO₆ octahedron, uneven bonds]", "O1": "1 Hg at 2.01 Å, 1 Np at 2.03 Å and 1 Rb at 3.15 Å", "O2 and O3": "2 Np at 2.07 to 2.13 Å (137 to 141° apart) and 1 Rb at 3.10 to 3.26 Å", "O4": "1 Np at 1.80 Å, 1 Hg at 2.87 Å and 2 Rb at 2.99 and 3.76 Å"}, "shortest_distances_of_other_pairs_Å": {"Hg–Np": 3.67, "Np–Np": 3.95}, "lowest_mixture_of_other_formulas": [{"formula": "Rb2Np2O7", "space_group": "Imma", "share_of_atoms": 0.611, "formation_energy_eV_per_atom": -2.879, "structure_is_by_analogy": true}, {"formula": "HgNpO4", "space_group": "Cmmm", "share_of_atoms": 0.333, "formation_energy_eV_per_atom": -2.122, "structure_is_from": "our own calculations"}, {"formula": "O2", "space_group": "C2/m", "share_of_atoms": 0.056, "formation_energy_eV_per_atom": -0.028, "structure_is_from": "the Materials Project"}], "energy_above_that_mixture_meV_per_atom": 32}, "notes_on_the_results": {"notes": ["The crystal's relaxation moved far from the starting structure.", "The crystal's relaxation began in space group R-3m with 18 atoms in the primitive cell, and didn't keep that symmetry.", "Through its 8 O, Hg shares edges with 4 Np, and corners with 2 Np. Through its 6 O, Np1 shares corners with 2 Hg and 4 Np (Np–O–Np 141°). Through its 6 O, Np2 shares edges with 2 Hg, and corners with 4 Np (Np–O–Np 137 to 141°). That count leaves out Rb.", "The magnetic order is undecided, since the lowest states are too close to rank with confidence.", "The band gap runs from the top of the valence bands at the zone-boundary point k = (0, 0, 0.5) in the majority spin to the bottom of the conduction bands at Γ in the other. The least direct gap within one spin lies at the zone-boundary point k = (0, 0, 0.5). r²SCAN puts the filled 5f levels of neptunium too high and the empty ones too low, so the real gap may be much wider than r²SCAN's, as it was by 1.5 to 2 eV in our tests of three dioxides. Here k is in the reciprocal axes of the conventional cell.", "Spin–orbit coupling changes the gap by at most a third, and on average narrows the direct gaps by under a third of the least one, so the bands are taken not to be inverted by it."]}, "run_times": {"relaxation_and_ground_state": ["The learned potential PET-OMat, first guess at the structure, which DFT may not use (18 atoms): 9 s on 4 vCPUs (Intel Xeon).", "r²SCAN single point, 4 runs (18 atoms): from 30 s (4×4×4 k-mesh, light settings) to 75 s (4×4×4 k-mesh, spin-polarised, light settings) on 4 vCPUs (Intel Xeon), summing to 3.4 min.", "r²SCAN single point, 27 runs (spin-polarised): from 16 s (18 atoms, 4×4×4 k-mesh, light settings) to 12 min (36 atoms, 200 k-points) on 16 vCPUs, summing to 59 min.", "r²SCAN relaxation, 9 runs (spin-polarised): from 2.2 min (18 atoms, 5×5×5 k-mesh, 8 steps) to 76 min (36 atoms, 60 k-points, 28 steps) on 16 vCPUs (Intel Xeon), summing to 2.4 h.", "r²SCAN relaxation (36 atoms, 108 k-points, spin-polarised, 27 steps): 2.7 h on 32 vCPUs (Intel Xeon).", "r²SCAN relaxation, with its SCF unconverged (36 atoms, 108 k-points, spin-polarised): 3.2 min on 16 vCPUs (AMD EPYC).", "r²SCAN single point with band energies, 3 runs (18 atoms, spin-polarised): from 16 s (48 k-points, bands at 14 k-points) to 1.7 min (5×5×5 k-mesh, bands at 146 k-points) on 16 vCPUs, summing to 2.9 min.", "r²SCAN+SOC single point with band energies, 2 runs (18 atoms, 48 k-points): 81 s (bands at 14 k-points) and 15 min (with a search for the band edges over many further k-points) on 16 vCPUs.", "Together these used 149 vCPU-hours."]}}